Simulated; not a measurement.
{"formula": "NH4Al(BH4)4", "space_group": "Fddd", "property": "effective masses", "method": {"name": "r²SCAN+rVV10 without spin–orbit coupling or phonons, as the bare bands' conductivity masses, averaged over each edge's carriers at 300 K", "program": "The DFT code and BoltzTraP2 26.3.1"}, "notes": ["A carrier's mass is the harmonic mean over directions.", "The distance to the next band is the least at one k-point, among the states within 0.1 eV of the edge.", "Coordinates of k are in the reciprocal axes of the conventional cell.", "The remaining notes are on the crystal's structure and ground state.", "In a crystal of molecules, the gap in r²SCAN+rVV10 was typically 35 to 45% narrower than by G₀W₀ in our tests."], "caution": "Some of these results are doubtful; see the notes after them.", "values": {"electron_mass_mₑ": 1.3, "electron_masses_by_direction_mₑ": {"along a": 1.0, "along c": 1.1, "along b": 2.7}, "electron_density_of_states_mass_mₑ": 2.2, "effective_density_of_conduction_states_at_300_K_per_cm3": 8.4e+19, "conduction_bottom_at": "near k = (0, 0.9, 0)", "distance_to_the_next_conduction_band_eV": 0.0, "hole_mass_mₑ": 4.1, "hole_masses_by_direction_mₑ": {"along a": 2.4, "along b": 4.5, "along c": 10}, "hole_density_of_states_mass_mₑ": 5.2, "effective_density_of_valence_states_at_300_K_per_cm3": 3e+20, "valence_top_at": "Γ", "distance_to_the_next_valence_band_eV": 0.0}, "structure": {"origin_choice": 2, "cell": {"a": 9.834, "b": 11.232, "c": 15.732}, "sites": [["N", "8a", 0.125, 0.125, 0.125], ["H", "32h", 0.0207, 0.0464, 0.7927], ["H", "32h", 0.0132, 0.3405, 0.7987], ["H", "32h", 0.0549, -0.0095, 0.676], ["H", "32h", 0.0655, 0.0716, 0.1628], ["H", "32h", 0.1352, 0.2708, 0.9561], ["Al", "8b", 0.125, 0.125, 0.625], ["B", "32h", 0.0211, 0.3031, 0.9708]], "relaxed_in": "r²SCAN+rVV10", "starting_structure": "a measured one from the Crystallography Open Database"}, "ground_state": {"method": "r²SCAN+rVV10", "program": "dft", "energy_above_hull_meV_per_atom": 6, "magnetic_order": "none"}, "notes_on_the_results": {"notes": ["The remaining notes are on the crystal's structure and ground state.", "Its volume ends 7% smaller and its cell's b ends 11% shorter than in the measured structure from which it began. The calculation leaves out thermal and zero-point expansion."], "on_the_method": {"known_error": "We have no test on crystals of molecules or on bands as narrow as its holes', whose masses depend strongly on the functional, and whose real carriers often hop as small polarons."}}, "run_times": {"this_property": ["r²SCAN+rVV10 single point with band energies, 6 runs (52 atoms, 3×3×3 k-mesh): from 4 s (bands at 1 k-point) to 21 s (bands at 320 k-points) on 16 vCPUs (AMD EPYC), summing to 85 s.", "BoltzTraP2, band interpolation and Boltzmann transport (52 atoms, 12 bands, 457 irreducible k-points): 6 s on 4 vCPUs (Intel Xeon).", "Together these used 23 vCPU-minutes."]}}